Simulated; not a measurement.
{"material": "HfO2 with Er on 6.25% of the cation sites and compensating vacancies on 1.56% of the O sites, as a (111) film at -2% biaxial strain", "series": ["HfO2 with 2 X on cation sites and 1 anion vacancy, in a cell of 32 formula units, as a (111) film at -2% strain: the element X changes", "Fluorite oxides with 2 Er on cation sites and 1 anion vacancy, in a cell of 32 formula units, as a (111) film at -2% strain: the host changes", "HfO2 with 2 Er on cation sites and 1 anion vacancy, in a cell of 32 formula units, as a (111) film: the strain changes"], "method": "Plane-wave PAW DFT in our DFT code, with static nuclei, in a neutral periodic cell of 32 formula units, Hf30Er2O63. Structures were searched with the learned potential PET-MAD, which also proposed the steps, and relaxed on r²SCAN+rVV10's forces at the k-point (¼, ¼, ¼). Values in r²SCAN, PBEsol and LDA are each relaxed again in that functional, on its own lattice, and HSE06's are single points on the r²SCAN+rVV10 structures. Energies, gaps and charges are taken on four k-points that include Γ, after a search for lower electronic states, which also tries spin in the main method, and in the others if the gap is narrow. A gap is between the last filled and the first empty level there, a defect's included. The smooth cutoff is centred at 570 eV, or 510 eV in HSE06. The film is a bulk cell with no surfaces, whose plane is held at this strain from the same composition's stress-free polar phase (positive is tensile). It can stretch and shear out of that plane. The polar phase's long axis is a, its polar and spacer layers alternate along b, and its polar axis is c. Space groups are those of the pure oxides. The starting state was tested for a plateau by relaxing its atoms further, towards 0.001 eV/Å, and then its cell if they moved, and any fall of over 0.5 meV per formula unit was kept. The reversed states and any minimum on a route weren't tested so. The cations are in one fixed quasi-random arrangement. The 4f shell of Er is held in the core. Coordinations are Hoppe's effective ones, with their weighted bond lengths. The dopants' and vacancies' sites aren't searched again in the reversed state, so it can differ in energy. Uniform reversal is a climbing elastic band on which the rows of anions along c are held in step, as is the ions' net shift along a and b. The atoms are otherwise free. A barrier is its top over the starting state. That top wasn't tested for a second unstable direction, so a lower way may lie beside it. The polarisation is half the charge that a reversal moves along c, by Berry phases. Those phases, and the images' and the reversed state's energies, are at (¼, ¼, ¼). The steepest slope is the field along c at which the band's own path would run downhill throughout. Nothing is relaxed in a field, so it only estimates the intrinsic coercive field. Real films switch by nuclei and moving walls, at lower fields. The free path holds no atoms, and its barrier depends on the cell's size. It was searched with PET-MAD, on which its way between the saddles rests. The other methods have only the saddle that is highest in the main one.", "known_errors": ["The checks against measurements give mean differences, for r²SCAN+rVV10 unless another method is named. Our marks were set beforehand. A value's is in brackets, and changes between compositions or stresses have to be within 50% of their size, with 80% going the right way.", "The polarisation by the tetragonal route, against spontaneous ones inferred from Y-doped HfO2 films: 12% off on 3 values (mark 20%). This met our marks.", "That polarisation, against √3 times the remanent one of (111) HfO2 films with Ce, Y or Zr: 2.1 times as large on 5 values (mark 20%); the changes are 46% off; 2 of 2 go the right way. This missed our marks. A remanent value counts only the part of a film that is polar and switches.", "The steepest slope of a uniform reversal's energy against its polarisation, on the route where it's least, against the coercive fields along c of (111) HfO2 films with Ce, Y or Zr: 7.7 times as large on 5 values (mark 50%). This missed our marks. Films switch by nuclei and moving walls.", "Barriers have no measured values. Other dopants weren't checked, nor the effects of vacancies or strain.", "VASP's r²SCAN+rVV10 differs by 4% on 22 barriers (of 74 meV per formula unit on average).", "In undoped crystals, on 24 barriers (of 106 meV per formula unit on average), the differences from the RPA are 5% for r²SCAN+rVV10, 7% for r²SCAN, 5% for PBEsol, 9% for LDA and 12% for HSE06.", "The free path is searched twice, the second time harder, and the lower sound one is kept. ", "Our DFT code warns that the Berry phases' mesh is coarse, but 2×2×4 k-points changed 15 polarisations by 0.3% at most.", "Another quasi-random arrangement of the dopants changed 48 uniform barriers by 11% on average, and 37 meV per formula unit at most."], "starting_state": {"r²SCAN+rVV10": {"a_b_c_A": [5.193, 4.997, 5.048], "angles_deg": [88.4, 88.5, 88.7], "volume_per_cation_site_A3": 32.72, "by_element": {"Er": {"coordination": 6.4, "bond_A": 2.229, "bader_charge_e": 2.19}, "Hf": {"coordination": 6.7, "bond_A": 2.115, "bader_charge_e": 2.72}, "O": {"coordination": 3.4, "bond_A": 2.119, "bader_charge_e": -1.37}}, "mean_anion_shifts_from_fluorite_A": {"tetragonal_along_a": 0.336, "polar_along_c": 0.282, "antipolar_along_c": 0.28}, "mean_stress_in_the_plane_GPa": -8.3}, "gap_eV": {"r²SCAN+rVV10": 3.75, "HSE06": 4.87}}, "uniform_reversal": {"by the tetragonal structure": {"motion": "The threefold oxygens go back through their fluorite sites, and the same layers end polar.", "barrier_meV_per_formula_unit": {"r²SCAN+rVV10": 56.8, "r²SCAN": 53.5, "PBEsol": 51.5, "LDA": 50.8, "HSE06": 45.2}, "polarisation_uC_per_cm2": {"r²SCAN+rVV10": 52.7, "r²SCAN": 50.9, "PBEsol": 52.8, "LDA": 54.8}, "steepest_slope_as_a_field_there_and_back_MV_per_cm": {"r²SCAN+rVV10": [12.8, 11.0], "r²SCAN": [12.1, 10.9], "PBEsol": [11.9, 10.7], "LDA": [11.9, 10.4]}, "reversed_state's_energy_meV_per_formula_unit": {"r²SCAN+rVV10": 18.2, "r²SCAN": 17.9, "PBEsol": 16.4, "LDA": 16.4}, "r²SCAN+rVV10": {"band": "It began as a straight one by the undistorted tetragonal structure, since a band by way of the relaxed tetragonal minimum was higher.", "polarisation_normal_to_the_film_uC_per_cm2": 31.4, "anions'_mean_travel_against_the_cations_A": 0.56, "effective_charge_of_an_anion_over_that_travel_e": -1.95, "images": {"charge_switched_uC_per_cm2": [0.0, 6.2, 13.0, 21.3, 32.0, 41.6, 51.3, 64.6, 76.6, 84.5, 91.9, 98.8, 105.3], "energy_meV_per_formula_unit": [0.0, 6.9, 24.0, 41.9, 49.8, 46.1, 43.1, 50.7, 56.9, 52.8, 39.8, 24.7, 18.2], "largest_force_left_eV_per_A": 0.04}}, "top": {"r²SCAN+rVV10": {"a_b_c_A": [5.21, 5.044, 5.049], "angles_deg": [87.8, 88.3, 88.0], "volume_per_cation_site_A3": 33.11, "by_element": {"Er": {"coordination": 6.5, "bond_A": 2.232, "bader_charge_e": 2.2}, "Hf": {"coordination": 6.4, "bond_A": 2.116, "bader_charge_e": 2.73}, "O": {"coordination": 3.3, "bond_A": 2.122, "bader_charge_e": -1.37}}, "mean_anion_shifts_from_fluorite_A": {"tetragonal_along_a": 0.282, "polar_along_c": -0.119, "antipolar_along_c": -0.1}, "mean_stress_in_the_plane_GPa": -5.4}, "gap_eV": {"r²SCAN+rVV10": 4.3, "HSE06": 5.43}}}, "with the layers changing roles": {"motion": "The spacer layers turn polar as the polar ones turn into spacers. Halfway is the Pbcn structure, or the tetragonal one where the antipolar shift vanishes.", "barrier_meV_per_formula_unit": {"r²SCAN+rVV10": 60.5, "r²SCAN": 59.3, "PBEsol": 56.2, "LDA": 54.7, "HSE06": 51.0}, "polarisation_uC_per_cm2": {"r²SCAN+rVV10": 53.5, "r²SCAN": 51.6, "PBEsol": 53.7, "LDA": 56.0}, "steepest_slope_as_a_field_there_and_back_MV_per_cm": {"r²SCAN+rVV10": [12.2, 11.0], "r²SCAN": [11.9, 10.4], "PBEsol": [11.9, 9.9], "LDA": [11.5, 9.9]}, "reversed_state's_energy_meV_per_formula_unit": {"r²SCAN+rVV10": 16.4, "r²SCAN": 16.9, "PBEsol": 17.5, "LDA": 18.4}, "antipolar_shift_near_halfway_A": {"r²SCAN+rVV10": 0.02, "r²SCAN": 0.02, "PBEsol": 0.01, "LDA": 0.02}, "r²SCAN+rVV10": {"polarisation_normal_to_the_film_uC_per_cm2": 31.9, "anions'_mean_travel_against_the_cations_A": 0.568, "effective_charge_of_an_anion_over_that_travel_e": -1.95, "images": {"charge_switched_uC_per_cm2": [0.0, 7.4, 14.7, 22.7, 32.1, 38.2, 44.1, 48.5, 62.9, 76.7, 87.4, 97.6, 107.0], "energy_meV_per_formula_unit": [0.0, 9.3, 27.2, 42.7, 48.7, 47.7, 44.5, 41.9, 50.5, 60.7, 51.6, 30.2, 16.4], "largest_force_left_eV_per_A": 0.08}}, "top": {"r²SCAN+rVV10": {"a_b_c_A": [5.192, 5.039, 5.049], "angles_deg": [87.9, 88.5, 88.2], "volume_per_cation_site_A3": 32.97, "by_element": {"Er": {"coordination": 6.8, "bond_A": 2.25, "bader_charge_e": 2.2}, "Hf": {"coordination": 6.4, "bond_A": 2.115, "bader_charge_e": 2.73}, "O": {"coordination": 3.3, "bond_A": 2.122, "bader_charge_e": -1.37}}, "mean_anion_shifts_from_fluorite_A": {"tetragonal_along_a": 0.275, "polar_along_c": -0.116, "antipolar_along_c": 0.105}, "mean_stress_in_the_plane_GPa": -6.2}, "gap_eV": {"r²SCAN+rVV10": 4.19, "HSE06": 5.31}}}, "across the cation planes": {"motion": "The threefold oxygens go on through a plane of cations, by the Pbcm structure. That moves charge the opposite way to the other two routes.", "barrier_meV_per_formula_unit": {"r²SCAN+rVV10": 151.1, "r²SCAN": 164.2, "PBEsol": 153.0, "LDA": 149.6, "HSE06": 177.3}, "polarisation_uC_per_cm2": {"r²SCAN+rVV10": 66.0, "r²SCAN": 67.4, "PBEsol": 66.1, "LDA": 66.0}, "steepest_slope_as_a_field_there_and_back_MV_per_cm": {"r²SCAN+rVV10": [17.2, 16.2], "r²SCAN": [18.0, 17.6], "PBEsol": [17.7, 16.9], "LDA": [17.9, 17.1]}, "reversed_state's_energy_meV_per_formula_unit": {"r²SCAN+rVV10": 8.4, "r²SCAN": 8.7, "PBEsol": 8.5, "LDA": 8.4}, "r²SCAN+rVV10": {"polarisation_normal_to_the_film_uC_per_cm2": 39.3, "anions'_mean_travel_against_the_cations_A": 0.675, "effective_charge_of_an_anion_over_that_travel_e": -2.03, "images": {"charge_switched_uC_per_cm2": [0.0, 6.7, 16.1, 29.4, 46.4, 65.5, 84.9, 101.9, 115.7, 125.3, 132.0], "energy_meV_per_formula_unit": [0.0, 8.2, 39.0, 82.9, 130.4, 151.1, 132.1, 86.5, 41.0, 15.4, 8.4], "largest_force_left_eV_per_A": 0.05}}, "top": {"r²SCAN+rVV10": {"a_b_c_A": [5.23, 4.957, 4.965], "angles_deg": [89.8, 89.0, 88.7], "volume_per_cation_site_A3": 32.17, "by_element": {"Er": {"coordination": 6.3, "bond_A": 2.251, "bader_charge_e": 2.19}, "Hf": {"coordination": 6.1, "bond_A": 2.102, "bader_charge_e": 2.71}, "O": {"coordination": 3.1, "bond_A": 2.097, "bader_charge_e": -1.36}}, "mean_anion_shifts_from_fluorite_A": {"tetragonal_along_a": 0.36, "polar_along_c": 0.608, "antipolar_along_c": 0.609}, "mean_stress_in_the_plane_GPa": -6.2}, "gap_eV": {"r²SCAN+rVV10": 3.69, "HSE06": 4.74}}}}, "easiest_uniform_route": {"r²SCAN+rVV10": "by the tetragonal structure", "r²SCAN": "by the tetragonal structure", "PBEsol": "by the tetragonal structure", "LDA": "by the tetragonal structure", "HSE06": "by the tetragonal structure"}, "lowest_free_path_found": {"search": "PET-MAD relaxed 14 paths, towards 3 reversed states. The one that was kept, by its r²SCAN+rVV10 top, began as the route across the cation planes, taken by single rows of oxygen. It has 6 high summits in PET-MAD, of which r²SCAN+rVV10 refined 1.", "barrier_meV_per_formula_unit": {"r²SCAN+rVV10": 35.9, "r²SCAN": 36.3, "PBEsol": 33.1, "LDA": 35.3, "HSE06": 35.0}, "PET-MAD": {"deepest_well_on_the_way_under_both_polar_states_meV_per_formula_unit": 10}, "r²SCAN+rVV10": {"barrier_eV_per_cell": 1.15, "barrier_over_the_lowest_uniform_one": 0.63, "rows_of_oxygen_at_the_top": {"under a fifth of the way": 4, "on their way": 4, "over four fifths of the way": 0}}, "top": {"r²SCAN+rVV10": {"a_b_c_A": [5.166, 5.024, 5.093], "angles_deg": [87.6, 88.3, 88.7], "volume_per_cation_site_A3": 33.0, "by_element": {"Er": {"coordination": 6.3, "bond_A": 2.232, "bader_charge_e": 2.19}, "Hf": {"coordination": 6.6, "bond_A": 2.117, "bader_charge_e": 2.72}, "O": {"coordination": 3.4, "bond_A": 2.119, "bader_charge_e": -1.36}}, "mean_anion_shifts_from_fluorite_A": {"tetragonal_along_a": 0.33, "polar_along_c": 0.419, "antipolar_along_c": 0.421}, "mean_stress_in_the_plane_GPa": -5.2}, "gap_eV": {"r²SCAN+rVV10": 3.67, "HSE06": 4.76}}}, "changes": {"from": "HfO2 with Er on 6.25% of the cation sites and compensating vacancies on 1.56% of the O sites, as a (111) film at 0% biaxial strain", "the barrier to uniform reversal by the tetragonal structure, in meV per formula unit": {"r²SCAN+rVV10": -11.9, "r²SCAN": -15.5, "PBEsol": -12.3, "LDA": -10.0, "HSE06": -19.9, "methods_agree_on_the_sign": "yes"}, "the barrier to uniform reversal with the layers changing roles, in meV per formula unit": {"r²SCAN+rVV10": -5.3, "r²SCAN": -5.9, "PBEsol": -5.1, "LDA": -4.5, "HSE06": -11.1, "methods_agree_on_the_sign": "yes"}, "the barrier to uniform reversal across the cation planes, in meV per formula unit": {"r²SCAN+rVV10": -14.7, "r²SCAN": -12.9, "PBEsol": -12.9, "LDA": -15.3, "HSE06": -14.4, "methods_agree_on_the_sign": "yes"}, "the barrier on the lowest free path found, in meV per formula unit": {"r²SCAN+rVV10": -16.0, "r²SCAN": -9.5, "PBEsol": -12.0, "LDA": -15.7, "HSE06": -9.3, "methods_agree_on_the_sign": "yes"}, "the polarisation that reverses by the tetragonal structure, in μC/cm²": {"r²SCAN+rVV10": 3.3, "r²SCAN": 3.2, "PBEsol": 3.0, "LDA": 2.8, "methods_agree_on_the_sign": "yes"}, "the polarisation that reverses across the cation planes, in μC/cm²": {"r²SCAN+rVV10": -1.3, "r²SCAN": -1.0, "PBEsol": -0.9, "LDA": -0.9, "methods_agree_on_the_sign": "yes"}}, "r²SCAN+rVV10_structure_at_the_top_by_the_tetragonal_structure": {"cell_A": [[10.416, 0.222, 0.156], [0.139, 10.085, 0.156], [0.139, 0.222, 10.095]], "fractional_positions": {"Er": "0.9889 0.0035 0.0253; 0.2498 0.5082 0.2828", "Hf": "0.9899 0.0061 0.5286; 0.0092 0.2452 0.2765; 0.0047 0.2510 0.7797; 0.9942 0.5064 0.0301; 0.9899 0.5025 0.5248; 0.0066 0.7487 0.2723; 0.0101 0.7433 0.7804; 0.2577 0.0054 0.2782; 0.2600 0.0002 0.7784; 0.2357 0.2335 0.0141; 0.2379 0.2454 0.5309; 0.2612 0.5056 0.7858; 0.2471 0.7532 0.0318; 0.2378 0.7431 0.5295; 0.4990 0.0024 0.0158; 0.4883 0.0010 0.5204; 0.5098 0.2363 0.2801; 0.4941 0.2484 0.7689; 0.5126 0.5148 0.0101; 0.4894 0.4976 0.5159; 0.5083 0.7399 0.2765; 0.4970 0.7460 0.7606; 0.7651 0.0095 0.2842; 0.7613 0.0188 0.7792; 0.7352 0.2528 0.0331; 0.7449 0.2541 0.5322; 0.7627 0.5085 0.2816; 0.7653 0.5194 0.7807; 0.7416 0.7593 0.0276; 0.7465 0.7550 0.5275", "O": "0.1400 0.1195 0.1516; 0.1065 0.1120 0.3980; 0.1433 0.1062 0.6469; 0.1171 0.1224 0.8962; 0.1119 0.3684 0.1322; 0.1514 0.3535 0.3880; 0.0832 0.3555 0.6276; 0.1585 0.3594 0.8738; 0.1388 0.6232 0.1439; 0.1040 0.6224 0.4059; 0.1457 0.6076 0.6530; 0.1129 0.6130 0.9013; 0.0996 0.8615 0.1365; 0.1691 0.8587 0.3786; 0.0822 0.8536 0.6250; 0.1602 0.8567 0.8768; 0.3876 0.1590 0.1443; 0.3554 0.1318 0.4008; 0.3936 0.1251 0.6512; 0.3581 0.1243 0.8954; 0.4112 0.3834 0.3749; 0.3379 0.3768 0.6390; 0.4015 0.3802 0.9065; 0.3982 0.6228 0.1452; 0.3621 0.6398 0.4040; 0.3957 0.6205 0.6510; 0.3622 0.6319 0.8979; 0.3388 0.9013 0.1223; 0.4189 0.8948 0.3709; 0.3384 0.8767 0.6321; 0.4122 0.8854 0.8779; 0.6399 0.1088 0.1500; 0.6122 0.1091 0.4033; 0.6404 0.1235 0.6522; 0.6032 0.1452 0.9034; 0.5703 0.3591 0.1297; 0.6624 0.3558 0.3747; 0.5863 0.3642 0.6309; 0.6581 0.3941 0.8938; 0.6493 0.6122 0.1451; 0.6093 0.6092 0.3991; 0.6466 0.6219 0.6502; 0.6130 0.6462 0.8966; 0.5795 0.8508 0.1228; 0.6660 0.8520 0.3670; 0.5870 0.8615 0.6228; 0.6556 0.8962 0.8937; 0.8841 0.1457 0.1544; 0.8586 0.1388 0.4025; 0.8964 0.1434 0.6485; 0.8511 0.1507 0.8951; 0.8385 0.3946 0.1268; 0.9112 0.3921 0.3794; 0.8325 0.3985 0.6303; 0.9173 0.4014 0.8768; 0.8959 0.6360 0.1503; 0.8556 0.6360 0.3987; 0.8982 0.6429 0.6469; 0.8607 0.6420 0.9009; 0.8345 0.8867 0.1366; 0.9174 0.8942 0.3791; 0.8260 0.9071 0.6183; 0.9061 0.8918 0.8650"}}, "run_times": ["tighter r²SCAN+rVV10 relaxations of the phases in our DFT code, 6 runs (95 atoms): 68 to 144 s each on 8 vCPUs (AMD EPYC 9755, Intel Xeon).", "one route's r²SCAN+rVV10 relaxations and elastic bands in our DFT code, with starts and steps from PET-MAD, 4 runs (95 atoms): 750 to 1,521 s each on 8 vCPUs (AMD EPYC 9755).", "a search for paths with PET-MAD, and its r²SCAN+rVV10 saddles in our DFT code, 2 runs (95 atoms): 1,461 to 1,577 s each on 16 vCPUs (AMD EPYC 9755, Intel Xeon 6975P-C).", "r²SCAN+rVV10 single points in our DFT code, with a search for lower electronic states and Bader charges (95 atoms): 2,722 s on 8 vCPUs (AMD EPYC 9755).", "the phases, bands and saddle relaxed again in r²SCAN, in our DFT code, with steps from PET-MAD (95 atoms): 2,486 s on 8 vCPUs (AMD EPYC 9755).", "tighter r²SCAN relaxations of the phases in our DFT code (95 atoms): 479 s on 8 vCPUs (AMD EPYC 9755).", "r²SCAN single points in our DFT code, with a search for lower electronic states (95 atoms): 998 s on 8 vCPUs (AMD EPYC 9755).", "the phases, bands and saddle relaxed again in PBEsol, in our DFT code, with steps from PET-MAD (95 atoms): 1,765 s on 8 vCPUs (AMD EPYC 9755).", "tighter PBEsol relaxations of the phases in our DFT code (95 atoms): 255 s on 8 vCPUs (AMD EPYC 9755).", "PBEsol single points in our DFT code, with a search for lower electronic states (95 atoms): 776 s on 8 vCPUs (AMD EPYC 9755).", "the phases, bands and saddle relaxed again in LDA, in our DFT code, with steps from PET-MAD (95 atoms): 1,904 s on 8 vCPUs (AMD EPYC 9755).", "tighter LDA relaxations of the phases in our DFT code (95 atoms): 240 s on 8 vCPUs (AMD EPYC 9755).", "LDA single points in our DFT code, with a search for lower electronic states (95 atoms): 551 s on 8 vCPUs (AMD EPYC 9755).", "HSE06 single points in our DFT code, with a search for lower electronic states (95 atoms): 78 s on one H100.", "r²SCAN+rVV10 single points in our DFT code, with a search for lower electronic states and Berry phases (95 atoms): 3,202 s on 8 vCPUs (AMD EPYC 9755).", "r²SCAN single points in our DFT code, with a search for lower electronic states and Berry phases (95 atoms): 3,095 s on 8 vCPUs (AMD EPYC 9755).", "PBEsol single points in our DFT code, with a search for lower electronic states and Berry phases (95 atoms): 1,814 s on 8 vCPUs (AMD EPYC 9755).", "LDA single points in our DFT code, with a search for lower electronic states and Berry phases (95 atoms): 1,933 s on 8 vCPUs (AMD EPYC 9755)."]}